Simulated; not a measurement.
{"formula": "BaMg2As2", "space_group": "I4/mmm", "property": "orbital make-up of the electronic states", "method": {"name": "r²SCAN+rVV10, with Löwdin's projections of the states", "program": "our DFT code", "known_error": "In our tests on 61 crystals, our DFT code and VASP agreed within 0.05 eV on a centre and 1 point on a share nine times in ten, but another choice of orbitals often changes a share by 10 to 60% of itself, and typically moves a centre by 0.1 eV, or by 0.3 for an early metal's d and 0.7 for a metal's p."}, "notes": ["Our DFT code projects the states on free atoms' orbitals, made orthogonal by Löwdin's method, and our own script averages over energy, so counts and shares are approximate.", "A shell's centre is the mean energy of the middle 80% of its filled states, over all its element's atoms, and its marks are the means around their 10% and 90% points. Its count includes its share of the bonds, so a formally empty shell has one too.", "Energies are from the valence-band top, and states are counted down to −17 eV. A shell may have gaps between its marks, so its centre is a mean and needn't be a level. Weight in a distant band can pull a mark far out, and the centre too.", "The shares of the highest filled and the lowest empty state are means over any states that are degenerate with them. Those within 0.3 eV can differ, since a flatter band nearby can outweigh that state.", "The rest of the states lies in shells that aren't named, such as most elements' outer s, or in no orbital, as between the atoms. At the lowest empty state it is so large that the named shells are a poor description. Most metals' empty p shells aren't projected on, so their neighbours' counts and shares take in part of that weight.", "The empty d shell of Ba is projected on for the shares, and not for the counts.", "The d shell of Ba is wide enough to take in part of the neighbours' states, so its weight in the filled states can be too high.", "These states are calculated without spin–orbit coupling, which would split Ba 5p."], "caution": "The crystal's structure or ground state is in some doubt; see the notes after the results.", "values": {"filled_shells": {"Ba 5p": {"electrons_per_atom": 6.0, "centre_eV": -13.73, "lower_mark_eV": -13.9, "upper_mark_eV": -13.4}, "As 4s": {"electrons_per_atom": 1.8, "centre_eV": -10.11, "lower_mark_eV": -10.6, "upper_mark_eV": -7.7}, "As 4p": {"electrons_per_atom": 4.9, "centre_eV": -1.99, "lower_mark_eV": -3.7, "upper_mark_eV": -0.7}}, "shares_within_0.3_eV_of_the_valence_band_top_percent": {"As 4p": 88, "Ba 5d": 7, "As 4s": 1, "the rest": 5}, "shares_within_0.3_eV_of_the_conduction_band_bottom_percent": {"Ba 5d": 67, "As 4p": 2, "As 4s": 2, "the rest": 30}, "shares_of_the_highest_filled_state_percent": {"As 4p": 92, "Ba 5d": 5, "the rest": 3}, "shares_of_the_lowest_empty_state_percent": {"Ba 5d": 57, "As 4s": 3, "the rest": 40}}, "structure": {"cell": {"a": 4.314, "c": 13.715}, "sites": [["Ba", "2a", 0, 0, 0], ["Mg", "4d", 0, 0.5, 0.25], ["As", "4e", 0, 0, 0.3637]], "relaxed_in": "r²SCAN+rVV10", "starting_structure": "a calculated one from the Alexandria database"}, "ground_state": {"method": "r²SCAN+rVV10", "program": "our DFT code", "energy_above_hull_meV_per_atom": 30, "magnetic_order": "none"}, "notes_on_the_results": {"notes": ["The highest energy at which Ba 5p holds most of the states is −13.48 eV, and the next band begins 2.35 eV above that.", "The remaining notes are on the crystal's structure and ground state.", "The crystal lies 30 meV per atom above another structure of this formula, one from the Materials Project in space group P-3m1.", "At its size, the gap in r²SCAN+rVV10 is typically 20 to 40% too narrow, by our tests, and can be under half the real one."]}, "run_times": {"this_property": ["Our DFT code, r²SCAN+rVV10 single point with density of states, 2 runs (5 atoms, 7×7×7 k-mesh, 14×14×14 k-mesh for the density of states): 10 s each on 16 vCPUs (AMD EPYC).", "Of these, the runs added for the analysis of the shells (methods run: r²SCAN+rVV10) used 2.7 vCPU-minutes.", "Of these, the runs added for the analysis of the band edges (methods run: r²SCAN+rVV10) used 2.7 vCPU-minutes.", "A calculation may also rest on runs that weren't added for it."]}}